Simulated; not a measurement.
{"formula": "Na2BeO2", "space_group": "P2_1/c", "property": "Pockels effect", "method": {"name": "the symmetry of the structure as r²SCAN relaxed it, within 0.03 Å", "program": "dft", "known_error": "It is exact for that structure, but the relaxation can lose a weak distortion, and can't find one that the starting structure's symmetry forbids."}, "notes": ["The remaining notes are on the crystal's structure and ground state.", "A measured crystal that otherwise matches it is reported with a distortion to a lower symmetry, which the calculated one lacks.", "The gap in r²SCAN is typically 20 to 30% too narrow, by our tests."], "values": {"largest_r_pm_per_V": 0.0, "largest_n3r_pm_per_V": 0.0, "largest_n3r_over_the_permittivity_along_the_field_pm_per_V": 0.0}, "structure": {"cell": {"a": 7.84, "b": 5.279, "c": 12.785, "beta": 118.4}, "sites": [["Na", "4e", 0.0729, 0.0516, 0.1257], ["Na", "4e", 0.1757, 0.5564, 0.2652], ["Na", "4e", 0.3539, 0.6689, 0.5343], ["Na", "4e", 0.4193, 0.1187, 0.6674], ["Be", "4e", 0.0896, 0.0428, 0.4609], ["Be", "4e", 0.2604, 0.1181, 0.3771], ["O", "4e", 0.1266, 0.6153, 0.8584], ["O", "4e", 0.1315, 0.6321, 0.0771], ["O", "4e", 0.2455, 0.2245, 0.977], ["O", "4e", 0.3623, 0.1916, 0.3062]], "relaxed_in": "r²SCAN", "starting_structure": "a measured one from the Crystallography Open Database"}, "ground_state": {"method": "r²SCAN", "program": "dft", "energy_above_hull_meV_per_atom": 0, "magnetic_order": "none"}, "notes_on_the_results": {"notes": ["It is zero, since the crystal has an inversion centre.", "The remaining notes are on the crystal's structure and ground state.", "The crystal's relaxation began in space group P2_1 with 40 atoms in the primitive cell, and ended within 0.03 Å of the higher symmetry of space group P2_1/c."]}}